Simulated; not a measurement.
{"formula": "Cu2Si", "space_group": "Cmmm", "property": "Bader charges", "method": {"name": "r²SCAN, with Bader's analysis of the density", "program": "our DFT code", "known_error": "In our tests on over 100 crystals, our DFT code's and VASP's mean charges of an element differed by 0.01 e in the median, and by about 0.3 e at most, in perchlorates, where our DFT code's match a calculation with all the electrons."}, "notes": ["A Bader charge is not an oxidation state: in a salt it's usually smaller, and in an alloy it also counts how the atoms share the space.", "Our own script averages the atoms' charges, and gives any maximum of the density on a bond between two like atoms of a non-metal or metalloid to those atoms.", "Electrons between the atoms, as in an electride, count as an atom's unless the density has a maximum there."], "caution": "The crystal's structure or ground state is in some doubt; see the notes after the results.", "structure": {"cell": {"a": 3.583, "b": 10.948, "c": 3.643}, "sites": [["Cu", "2a", 0, 0, 0], ["Cu", "2c", 0.5, 0, 0.5], ["Cu", "4i", 0, 0.331, 0], ["Si", "4j", 0, 0.1638, 0.5]], "relaxed_in": "r²SCAN", "starting_structure": "a calculated one from the Alexandria database"}, "values": {"mean_charges_e": {"Cu": 0.01, "Si": -0.02}, "mean_basin_volumes_Å3": {"Cu": 11.1, "Si": 13.5}}, "ground_state": {"method": "r²SCAN", "program": "our DFT code", "energy_above_hull_meV_per_atom": 105, "magnetic_order": "none"}, "notes_on_the_results": {"notes": ["The remaining notes are on the crystal's structure and ground state.", "Another structure of this formula, one from Alexandria in space group P-62m, lies 9 meV per atom below the crystal."]}, "run_times": {"this_property": ["Our DFT code, r²SCAN single point with Bader charges (6 atoms, 1,200 k-points): 22 s on 4 vCPUs (Intel Xeon)."]}}